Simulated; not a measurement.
{"formula": "CrCo5P", "space_group": "P4/mmm", "property": "magnetocrystalline anisotropy and orbital moments", "method": {"name": "r²SCAN with spin–orbit coupling, in the projected form, by second variation, summed by tetrahedra, without the spins' canting", "program": "dft", "known_error": "On 20 ferromagnetic metals in our tests, given their measured structures and orders, it had the measured easy direction for 16 and the anisotropy constant within a factor of two for 10, but another order can reverse its sign. r²SCAN has no unique form for spins that can tilt. On 60 random magnets with small cells, in the DFT code but with smearing, older PAW data and coarser k-meshes, the spin–orbit part in its multicollinear form, which we trust less, differed from the projected form's by a median of 21%, and had the other sign for 6."}, "notes": ["In the calculated order, spins are opposed in all of the Co2–Cr pairs at 2.46 Å and in all of the Co1–Cr pairs at 2.54 Å. An element's sites are numbered as they come in the structure. The real crystal's pattern can be another.", "Spin–orbit coupling is added to the collinear state by second variation. In r²SCAN the spin moments within atomic spheres are Cr −2.27, Co1 1.68, Co2 0.73, P −0.04 μB. The magnetic atoms are taken to be those of Cr, Co1 and Co2.", "The anisotropy is for 0 K, and includes the dipolar energy. We haven't tested the orbital moments against measurements.", "The remaining notes are on the crystal's structure and ground state.", "r²SCAN puts the magnetic metals Cr, Fe and Co too low in energy beside many of their compounds, so one that has been made can seem unstable, most of all where that element is among its competing phases.", "r²SCAN can give a metal moments that are too large, or that the real one lacks, and can choose the wrong order."], "caution": "The crystal's structure or ground state is in some doubt; see the notes after the results.", "structure": {"cell": {"a": 3.589, "c": 5.978}, "sites": [["Cr", "1a", 0, 0, 0], ["Co", "1c", 0.5, 0.5, 0], ["Co", "4i", 0, 0.5, 0.2822], ["P", "1d", 0.5, 0.5, 0.5]], "relaxed_in": "r²SCAN", "starting_structure": "a calculated one from the Alexandria database"}, "values": {"anisotropy_constant_MJ_per_m3": -0.23, "anisotropy_energy_meV_per_magnetic_atom": -0.019, "easy_plane_at_right_angles_to": "c", "direction_is_clear_of_the_k_point_error": true, "field_that_turns_it_out_of_the_plane_T": 2.1, "spin_magnetisation_T": 0.27, "orbital_moments_μB": {"spins along c": {"Co1": 0.063, "Co2": 0.031}, "spins along a": {"Co1": 0.071, "Co2": 0.034}}}, "ground_state": {"method": "r²SCAN", "program": "dft", "energy_above_hull_meV_per_atom": 226, "magnetic_order": "ferrimagnetic", "kind_of_order_is_decided_in_this_method": false}, "notes_on_the_results": {"notes": ["The spins lie in the plane at right angles to c. Along c they cost 0.0187 meV per magnetic atom more, so K = −0.234 MJ/m³, to within about 0.041 from the k-points and how they are summed.", "In meV per magnetic atom, the energy along a less that along c is made of −0.0306 from spin–orbit coupling in second variation with smearing, +0.0066 from removing the smearing and +0.0053 from the dipolar fields between the atoms (without a sample's shape). Half the change in each element's spin–orbit energy is Cr −0.0023, Co −0.0276, P −0.0002. That splits what two elements cause together equally between them, and would add up to the first part if second order were exact.", "Orbital moments are means over a site's atoms, projected on orthogonalised (Löwdin) atomic orbitals, in second variation, and positive where parallel to the atom's spin.", "As a magnet it has no easy axis, and so no magnetic hardness.", "The dipolar part is summed over the spin density of the run without spin–orbit coupling. It leaves out each atom's field on itself, taking an atom to be all the points that lie nearest to it.", "In its projected form, r²SCAN sees the spin density only along the direction that is being tested, so a tilt of the spins away from that direction has no exchange field. Symmetry lets the spins cant when they lie along some of these directions. The projected form leaves out the energy of that canting, which can exceed the whole anisotropy, and reverse its sign.", "The finest k-mesh has 4,096 points. The directions' energies are summed on it by tetrahedra, which have no smearing but converge more slowly with the k-mesh. The density, the spin and orbital moments and the elements' shares have a Gaussian smearing of 0.1 eV. The PAW data and the cutoff, of 561 eV, are the defaults of the DFT code.", "The remaining notes are on the crystal's structure and ground state.", "The magnetic order is undecided, since the lowest states are too close to rank with confidence."]}, "run_times": {"this_property": ["r²SCAN single point (7 atoms, 512 k-points, spin-polarised): 20 s on 4 vCPUs (Intel Xeon).", "NumPy and SciPy, dipolar sum over the spin density: 2 s on 4 vCPUs (Intel Xeon).", "r²SCAN single point with force-theorem magnetic anisotropy, continued from the converged state (7 atoms, 512 k-points, 4,096-point k-mesh for the non-self-consistent bands, spin-polarised): 1.7 min on 4 vCPUs (Intel Xeon).", "Together these used 8.2 vCPU-minutes."]}}